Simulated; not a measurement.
{"formula": "La4RhGe", "space_group": "C2/c", "property": "electric field gradients and quadrupole couplings", "method": {"name": "r²SCAN", "program": "dft", "known_error": "In our tests on 74 crystals, 83 quadrupole couplings of various elements lay typically 10% from the measured ones, and within 25% four times in five, though small ones can be far off."}, "notes": ["The gradients are for atoms at rest. Vzz is the tensor's principal value of largest size. A coupling is the size of eQVzz/h, for the isotope's tabulated quadrupole moment Q (Stone, IAEA, INDC(NDS)-0833, 2021). A site's number counts its element's sites in the structure's order."], "caution": "Some of these results are doubtful; see the notes after them.", "values": {"sites": {"La1": {"Vzz_1e21_V_per_m2": -11.7, "asymmetry": 0.53, "Vzz_axis": "at 41° to its shortest bond (to Ge)", "isotope": "139La", "quadrupole_coupling_size_MHz": 58.5, "highest_NQR_line_MHz": 12.2}, "La2": {"Vzz_1e21_V_per_m2": 7.27, "asymmetry": 0.44, "Vzz_axis": "at 74° to its shortest bond (to Rh)", "isotope": "139La", "quadrupole_coupling_size_MHz": 36.2, "highest_NQR_line_MHz": 7.6}, "Rh": {"Vzz_1e21_V_per_m2": 18.3, "asymmetry": 0.3}, "Ge": {"Vzz_1e21_V_per_m2": 7.01, "asymmetry": 0.24, "isotope": "73Ge", "quadrupole_coupling_size_MHz": 33.2, "highest_NQR_line_MHz": 5.51}}}, "structure": {"cell": {"a": 8.956, "b": 14.38, "c": 6.296, "beta": 119.58}, "sites": [["La", "8f", 0.1199, 0.1928, 0.0771], ["La", "8f", 0.2179, 0.4346, 0.3225], ["Rh", "4e", 0, 0.0067, 0.25], ["Ge", "4e", 0, 0.6203, 0.25]], "relaxed_in": "r²SCAN", "starting_structure": "a calculated one from the Alexandria database"}, "ground_state": {"method": "r²SCAN", "program": "dft", "energy_above_hull_meV_per_atom": 78, "magnetic_order": "none", "kind_of_order_is_decided_in_this_method": false}, "notes_on_the_results": {"notes": ["At Rh and Ge, a coarser mesh of k-points may change the gradient by up to a quarter, or by 0.04 × 10²¹ V/m² where it is small.", "The remaining notes are on the crystal's structure and ground state.", "The magnetic order is undecided, since the lowest states are too close to rank with confidence."]}, "run_times": {"this_property": ["r²SCAN single point with electric field gradients, 2 runs (12 atoms): 17 s (288 k-points) and 51 s (576 k-points) on 16 vCPUs."]}}